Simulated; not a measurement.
{"formula": "LaPt2B", "space_group": "P6_222", "property": "plasma frequency and Fermi velocity", "method": {"name": "r²SCAN", "program": "The DFT code and BoltzTraP2 26.3.1", "known_error": "In our tests on 28 metals, its plasma frequencies missed the measured ones by 13% in the median and were mostly too high, most of all in the magnets Fe and FeSn, at 1.7 and 2.6 times the measured."}, "notes": ["BoltzTraP2 interpolated the bands from 95 irreducible k-points. The sums over the Fermi surface are at 300 K, without spin–orbit coupling. The plasma frequency is Drude's, unscreened. All electrons are taken to have one mean free path λ, which isn't calculated. Correlations that make electrons heavier are left out."], "structure": {"cell": {"a": 5.553, "c": 7.978}, "sites": [["La", "3c", 0.5, 0, 0], ["Pt", "6i", 0.1544, 0.3088, 0], ["B", "3d", 0.5, 0, 0.5]], "relaxed_in": "r²SCAN", "starting_structure": "a measured one from the Crystallography Open Database"}, "values": {"plasma_frequency_eV": 2.7, "rms_fermi_velocity_1e5_m_per_s": 4.32, "resistivity_times_mean_free_path_1e-16_ohm_m2": 29.8, "lowest_plasma_frequency_eV": 2.44, "highest_plasma_frequency_eV": 3.16, "resistivity_times_mean_free_path_along_best_axis_1e-16_ohm_m2": 22.1, "resistivity_times_mean_free_path_along_worst_axis_1e-16_ohm_m2": 36.0}, "ground_state": {"method": "r²SCAN", "program": "dft", "energy_above_hull_meV_per_atom": 0, "magnetic_order": "none"}, "notes_on_the_results": {"notes": ["The plasma frequency is 2.44 eV in the ab plane and 3.16 along c, with a root mean square of 2.70.", "The resistivity times λ is 36.0 × 10⁻¹⁶ Ω m² in the ab plane and 22.1 along c, with a harmonic mean of 29.8."]}, "run_times": {"this_property": ["r²SCAN single point with band energies (12 atoms, 245 k-points, bands at 48 k-points): 18 s on 4 vCPUs (AMD EPYC).", "r²SCAN single point with band energies, 2 runs (12 atoms, 245 k-points): 14 s (bands at 95 k-points) and 28 s (bands at 320 k-points) on 16 vCPUs (AMD EPYC).", "BoltzTraP2, band interpolation and Boltzmann transport, 2 runs (12 atoms, 6 bands): 2 s (48 irreducible k-points) and 3 s (95 irreducible k-points) on 4 vCPUs (AMD EPYC).", "Together these used 13 vCPU-minutes."]}}